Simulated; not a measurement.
{"fragment": "Ta(CH3O)3", "formula": "TaC3H9O3", "covered_by": "O*, 15 in the cell, or 10.8 a nm²", "face": "Al₃Ta(110)", "about": "Part of a network of reactions for the thermal atomic layer deposition of Al3Ta on itself. The slab was cut from the crystal at rev-vdW-DF2's lattice (a = 3.846, c = 8.550 Å), and is 8.1 Å thick, with its lowest 57% of atoms held and Al outermost. In rev-vdW-DF2 it had the lowest surface energy of 23 endings of 9 low-index faces that aren't polar, each in its smallest cell, at chemical potentials midway between those of the film's equilibria with its two neighbouring solids. In rev-vdW-DF2's tests of this slab with Cl, CO and an adatom, a finer k-mesh than the energies' moved an energy of adsorption by up to 0.01 eV (0.7%), a wider cell (where the site was the same) by 0.01 eV (0.6%), and more held layers by 0.04 eV (2.3%), where the percentages are of those energies' mean size.", "method": "Plane-wave PAW DFT in our DFT code. rev-vdW-DF2 made the structures and vibrations, from starts that learned potentials proposed, and r²SCAN+rVV10, optB88-vdW and RPBE are single points on those structures. optB88-vdW is close kin to rev-vdW-DF2, so their agreement shows little. RPBE has no dispersion, so it binds large fragments too weakly, to the slab and to each other. A star marks what is adsorbed. Energies are electronic, with no zero-point energy unless they say so. PET-MAD ran with D3 dispersion. The slab is Al66Ta18, with its lowest 48 atoms held, in a cell of 1.40 nm² by 27.5 Å, with a dipole correction. Its k-mesh is 2×2 shifted for structures and 3×3 for energies, which are extrapolated from a Gaussian smearing of 0.2 eV. Each energy had a search for lower electronic states. rev-vdW-DF2's also tested for a magnet, and the other methods have spin only where it found one. In a bond or a structure the slab's atoms are marked (s) and the layer's (l), and z is from the slab's highest atom under the layer alone. Atoms count as bonded within 1.22 times the sum of their covalent radii plus 0.1 Å, and hollows of different stacking aren't told apart. Wavenumbers are with the slab held still, so by the reduced mass the stretch of a bond to one of its atoms is too low, by up to about half where that atom is much the lighter. The layer is held still too, so the stretch of a heavy atom's bond to one of its light atoms can be several times too low. The layer's copies are spectators, and whatever the equation names is added to them. Every structure has that same count, which stay whole on the slab but are arranged anew, and its energy is taken against the layer alone, as its own search arranged it, which needn't be the lowest way. What is added can squeeze the spectators into the rest of a small cell, which can cost more than on a wide face at this coverage. Only a metal atom that is added, bare or in a complex, may bond to spectators, and not if one of its ligands is their like. Any other bond to one counts as another species, and so as another step. Whether such a layer would form, or last at a process's temperature, isn't tested here.", "the_layer_alone_in_rev-vdW-DF2": {"copies_by_their_bonds": {"O to 2 Al and 1 Ta": 8, "O to 2 Al": 4, "O to 3 Al": 3}, "copies_under_a_slab_atom": 1}, "known_errors": ["Against 9 binding energies of H, O and small molecules on Ru, Rh and Ir, derived from measurements, the mean absolute error was 0.33 eV (29% of the mean size) in rev-vdW-DF2, 0.49 (43%) in r²SCAN+rVV10, 0.33 (29%) in optB88-vdW and 0.29 (25%) in RPBE. In rev-vdW-DF2, all of them were too strong. RPBE's error is mostly that of NH₃ and two alkanes, which it binds too weakly or not at all. In rev-vdW-DF2, 7 differences between them of over 0.2 eV (0.61 on average) were 25% off, and 100% had the right sign. So rev-vdW-DF2 missed our pass mark (0.2 eV and 25%, with differences under 50% off and 85% right in sign). Trends between faces are barely tested. No measured case had a halogen, a precursor or a large ligand, or was on Mo or a compound.", "In all 26 whole reactions that were checked against tabulated enthalpies (of metal halides, carbonyls and RuO₄), all four methods put the way from the gaseous precursor to the film too far uphill, by a mean 1.6 to 1.9 eV a molecule (47% to 57% of the mean size). Their spread doesn't show this error, and how it's shared among the steps is unknown.", "That check is of clean faces. Among spectators only two values were checked, water's binding among O on Ru and CO's barrier to burning among O on Rh (with 0.44 of a layer, against the measured 0.5), and the mean absolute error was 0.18 eV (20% of the mean size) in rev-vdW-DF2, 0.33 (37%) in r²SCAN+rVV10, 0.18 (21%) in optB88-vdW and 0.27 (30%) in RPBE. These are too few for a pass.", "A lower arrangement may exist. A fragment that is no step's reactant has seldom had such a start.", "Of 161 random states and tops on covered faces, a search twice as long from another seed found one lower by over 0.1 eV for 29 (18%), by 1.12 eV at most, and only a higher one for 25. It found one for 1 of the 2 that had none.", "In 14 random cases with no spin in the narrower cells, VASP's r²SCAN+rVV10 gave the saddles' heights over their two ends within 0.008 eV of this program's on average (1.0% of their mean size), and 0.04 eV at worst."], "search": "The learned potential PET-MAD relaxed 124 starts, and then 64 changes to the lowest. Some were set aside, as it broke up (3 starts); one of the slab's atoms left its site (1 start). Another learned potential relaxed the lowest again. DFT relaxed 5 of the proposed structures.", "reaction": "Ta(solid) + 3 CH4(g) + 3 H2O(g) → Ta(CH3O)3* + 4.5 H2(g)", "its_energy_eV": {"covered": {"rev-vdW-DF2": -1.9, "r²SCAN+rVV10": -2.18, "optB88-vdW": -2.32, "RPBE": 0.49, "range": "2.81 eV, 163% of their mean size (0.42 eV without RPBE)", "signs": "differ, but only by RPBE's"}, "clean": {"rev-vdW-DF2": -0.31, "r²SCAN+rVV10": -0.23, "optB88-vdW": -0.71, "RPBE": 1.64}}, "rise_from_the_clean_face_eV": {"rev-vdW-DF2": -1.59, "r²SCAN+rVV10": -1.95, "optB88-vdW": -1.6, "RPBE": -1.15, "range": "0.80 eV, 51% of their mean size (0.36 eV without RPBE)", "signs": "agree"}, "in_rev-vdW-DF2": {"bonded": "Ta to 5 Al and 1 Ta; O to 1 Al (×3); Ta to a spectator's O", "bonded_on_the_clean_face": "Ta to 4 Al and 1 Ta; O to 1 Al (×3)", "bonds_to_the_slab_Å": {"Ta1–Al(s)": [2.78, 2.84, 2.93, 3.26, 3.38], "Ta1–Ta(s)": [2.79], "O6–Al(s)": [1.97], "O11–Al(s)": [1.9], "O16–Al(s)": [1.86]}, "own_bonds_Å": {"Ta1–O6": 1.98, "C2–O6": 1.43, "Ta1–O11": 2.01, "C7–O11": 1.44, "Ta1–O16": 2.11, "C12–O16": 1.43}, "bader_charge_e": "not given, as its basins were doubtful", "work_function_eV": {"the_layer_alone": 5.08, "with_it": 3.75}, "to_the_nearest_spectators_Å": ["Ta1–O(l) 2.00", "H10–O(l) 2.57", "O11–O(l) 2.62"], "structure_Å": "Ta1 0.00 0.00 0.93; C2 -2.27 1.29 2.77; H3 -1.68 1.29 3.70; H4 -2.84 2.22 2.69; H5 -2.95 0.43 2.76; O6 -1.38 1.22 1.65; C7 2.20 -1.71 2.36; H8 1.78 -1.24 3.26; H9 2.29 -2.79 2.51; H10 3.18 -1.27 2.13; O11 1.33 -1.47 1.23; C12 -1.17 -2.14 3.09; H13 -0.46 -2.97 2.94; H14 -0.83 -1.50 3.92; H15 -2.16 -2.56 3.33; O16 -1.28 -1.36 1.89; Ta(s) -0.83 -0.48 -1.70; Al(s) 1.85 -0.59 -1.84; Al(s) 0.66 -2.53 -0.19; Al(s) -1.95 1.64 -0.19; Al(s) -2.00 -2.05 0.32; Al(s) 0.84 3.10 0.33; O(l) 1.42 1.42 0.84; O(l) 4.59 -1.96 0.09; O(l) 1.98 -3.70 0.01"}, "doubts": ["Some of these results are doubtful; see the notes after them."], "notes_on_the_results": {"doubts": ["Ta(CH3O)3*, with the layer, moves an atom of the slab by about 1.77 Å, so it doesn't simply lie on the face as that was cut."]}, "run_times": ["a search for a fragment's layers with the learned potential PET-MAD (117 atoms): 8,488 s on 16 vCPUs (AMD EPYC).", "anneals by molecular dynamics, and relaxations with a learned potential, and not DFT (99 atoms): 135 s on one shared H100.", "relaxations with a learned potential, and not DFT, 2 runs (99 to 115 atoms): 1 to 4 s each on one shared H100.", "rev-vdW-DF2 relaxation of a slab in our DFT code, 10 runs (99 to 115 atoms): 75 to 1,269 s each on 16 vCPUs (AMD EPYC, Intel Xeon).", "rev-vdW-DF2 single point on a slab in our DFT code, with a search for lower electronic states, 6 runs (99 to 115 atoms): 29 to 727 s each on 16 vCPUs (AMD EPYC, Intel Xeon).", "a search for a fragment's poses with the learned potential PET-MAD (100 atoms): 868 s on 16 vCPUs (AMD EPYC).", "a search for a fragment's poses among spectators with the learned potential PET-MAD (115 atoms): 1,175 s on 16 vCPUs (AMD EPYC).", "r²SCAN+rVV10 single point on a slab in our DFT code, with a search for lower electronic states, 3 runs (99 to 115 atoms): 158 to 449 s each on 16 vCPUs (AMD EPYC, Intel Xeon).", "optB88-vdW single point on a slab in our DFT code, with a search for lower electronic states, 3 runs (99 to 115 atoms): 65 to 205 s each on 16 vCPUs (AMD EPYC, Intel Xeon).", "RPBE single point on a slab in our DFT code, with a search for lower electronic states, 3 runs (99 to 115 atoms): 53 to 96 s each on 16 vCPUs (AMD EPYC, Intel Xeon).", "rev-vdW-DF2 force constants of an adsorbate by finite differences in our DFT code, 3 runs (115 atoms): 525 to 817 s each on 16 vCPUs (AMD EPYC)."]}